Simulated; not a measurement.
{"formula": "Ca3Mg4Zn4", "space_group": "Immm", "property": "Bader charges", "method": {"name": "r²SCAN, with Bader's analysis of the density", "program": "our DFT code", "known_error": "In our tests on over 100 crystals, our DFT code's and VASP's mean charges of an element differed by 0.01 e in the median, and by about 0.3 e at most, in perchlorates, where our DFT code's match a calculation with all the electrons."}, "notes": ["Sites are numbered by element in the order of the structure's list, and are given only where an element's atoms differ by 0.05 e or more.", "A Bader charge is not an oxidation state: in a salt it's usually smaller, and in an alloy it also counts how the atoms share the space.", "Our own script averages the atoms' charges, and gives any maximum of the density on a bond between two like atoms of a non-metal or metalloid to those atoms.", "Electrons between the atoms, as in an electride, count as an atom's unless the density has a maximum there."], "values": {"mean_charges_e": {"Ca": 1.33, "Mg": 1.2, "Zn": -2.2}, "charges_of_unlike_sites_e": {"Ca1": 1.39, "Ca2": 1.31, "Zn1": -1.69, "Zn2": -2.7}, "mean_basin_volumes_Å3": {"Ca": 16.2, "Mg": 10.8, "Zn": 42.0}}, "structure": {"cell": {"a": 4.403, "b": 7.856, "c": 15.039}, "sites": [["Ca", "2a", 0, 0, 0], ["Ca", "4j", 0.5, 0, 0.3777], ["Mg", "8l", 0, 0.3077, 0.3263], ["Zn", "4h", 0, 0.1694, 0.5], ["Zn", "4i", 0, 0, 0.2241]], "relaxed_in": "r²SCAN", "starting_structure": "a calculated one from the Alexandria database"}, "ground_state": {"method": "r²SCAN", "program": "our DFT code", "energy_above_hull_meV_per_atom": 44, "magnetic_order": "none"}, "run_times": {"this_property": ["Our DFT code, r²SCAN single point with Bader charges (11 atoms, 384 k-points): 16 s on 16 vCPUs (Intel Xeon)."]}}